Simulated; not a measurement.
{"material": "amorphous Hf₀.₈Ti₀.₂O₂ on GaN", "family": "amorphous insulators on GaN and silicon carbide", "design": {"channel": "GaN", "host": "Hf", "guest": "Ti", "share": 0.2, "nitrogen": 0}, "what": "one cell of amorphous Hf₀.₈Ti₀.₂O₂", "formula": "Hf28Ti7O70", "method": "Quenched from the melt with the learned potential PET-MAD, which also gave the vibrations, and relaxed with its cell in r²SCAN (our DFT code). The gap with vibrations is from one snapshot, so its difference from the gap at rest is noisy. A gap is at Γ. It passes over one filled level for every 20 anions, and up to as many empty ones that are spread over fewer than ten atoms. The optical permittivity is from r²SCAN in VASP.", "check_against_measurements": {"summary": "Barriers for holes were compared with 18 photoemission values from three groups, mostly of simple oxides on GaN. A change of insulator within one group's values was 0.63 eV off, against 1.03 eV for predicting no change, but among the metal oxides alone it was hardly better than predicting no change. Barriers for electrons failed the same check (1.6 eV off, no better than no change), and oxynitrides, the interface's own dipole and the other properties are unchecked.", "properties": {"barrier for holes": {"bar": "missed, with an error in a change of 0.63 eV, where 0.5 was allowed and predicting no change gives 1.03", "least_change_taken_as_resolved": "0.65 eV"}}, "failed": {"barrier for electrons": "an error in a change of 1.63 eV, against a bar of 0.50 and 1.60 for predicting no change"}}, "known_limit": "Against 12 measured cases on GaN and SiC, ten of this method's conduction edges were within about 0.8 eV, as often high as low. MgO's was about 3 eV too low, and that of an oxide of Al and Ti 1.5 eV too high. So a change in the barrier for electrons between insulators was no better than predicting none.", "caveats": ["By our own rule, a cell is partly crystallised if its cations' strongest Bragg peak is over half a perfect crystal's. Glassy ones have 0.15 to 0.4 of it, and some lie between.", "The hybrid's gaps of these glasses can miss those of real films by about 2 eV either way. Silica's is 9.9 eV against a measured 8.9 (Afanas'ev and Stesmans, 2000), and MgO's barriers on GaN are 2.3 eV for holes and 0.1 for electrons, against a measured 1.2 and 2.8 (Supardan and colleagues, 2019)."], "quench_ps": 13.8, "partly_crystallised": false, "density_g_cm3": 7.576, "optical_permittivity_zz": 4.064, "gap_ev": {"r2scan": 3.82, "hse06": 5.071, "dielectric_dependent_pbe0": 5.806, "dielectric_dependent_pbe0_with_vibrations": 5.443}, "cations": {"Hf": {"anions_around": 6.607, "median_bond_angstrom": 2.114}, "Ti": {"anions_around": 5.286, "median_bond_angstrom": 1.942}}, "largest_force_left_ev_angstrom": 0.029, "structure_from_learned_potential": {"lattice_angstrom": [[11.308, 0.0, 0.0], [0.0, 11.308, 0.0], [0.0, 0.0, 11.308]], "sites_fractional": [["O", 0.8045, 0.9004, 0.5148], ["Hf", 0.6216, 0.5673, 0.7041], ["Hf", 0.3435, 0.6659, 0.1397], ["O", 0.2988, 0.3254, 0.6907], ["Hf", 0.2757, 0.5943, 0.5547], ["O", 0.969, 0.3102, 0.6143], ["O", 0.856, 0.2625, 0.8501], ["Hf", 0.698, 0.4848, 0.4074], ["O", 0.1068, 0.9822, 0.6033], ["O", 0.7337, 0.7197, 0.7179], ["Hf", 0.4134, 0.002, 0.6476], ["O", 0.3146, 0.8797, 0.5584], ["O", 0.6857, 0.6494, 0.4897], ["Hf", 0.8637, 0.4097, 0.7172], ["O", 0.5308, 0.8387, 0.4385], ["O", 0.303, 0.7458, 0.9777], ["O", 0.3003, 0.4856, 0.2015], ["O", 0.2728, 0.6768, 0.7187], ["O", 0.4913, 0.3419, 0.1644], ["Hf", 0.3208, 0.3812, 0.0361], ["O", 0.6658, 0.2112, 0.0364], ["O", 0.2793, 0.2355, 0.1421], ["Hf", 0.4622, 0.3025, 0.7659], ["O", 0.5548, 0.8948, 0.7036], ["O", 0.3443, 0.2603, 0.3587], ["O", 0.3473, 0.964, 0.2915], ["O", 0.1585, 0.2889, 0.4826], ["Ti", 0.3271, 0.282, 0.5263], ["O", 0.3582, 0.6828, 0.4013], ["O", 0.6149, 0.9455, 0.9369], ["O", 0.4152, 0.5494, 0.0233], ["Hf", 0.8156, 0.7174, 0.2036], ["Ti", 0.2402, 0.8959, 0.93], ["Ti", 0.6323, 0.8238, 0.8112], ["O", 0.4224, 0.2736, 0.9422], ["O", 0.0876, 0.889, 0.3739], ["O", 0.4509, 0.1143, 0.7791], ["O", 0.9925, 0.4417, 0.8314], ["Ti", 0.5168, 0.6823, 0.453], ["O", 0.4746, 0.624, 0.598], ["Hf", 0.6152, 0.2242, 0.2035], ["O", 0.5278, 0.0671, 0.1406], ["O", 0.2116, 0.7413, 0.2355], ["O", 0.5375, 0.5569, 0.3425], ["O", 0.1432, 0.1016, 0.2633], ["O", 0.9589, 0.8232, 0.1793], ["Hf", 0.9958, 0.2715, 0.9887], ["Hf", 0.4243, 0.42, 0.3123], ["O", 0.7004, 0.8637, 0.2629], ["O", 0.4756, 0.7723, 0.1606], ["Hf", 0.0596, 0.6895, 0.3164], ["Hf", 0.1689, 0.8287, 0.6776], ["O", 0.8957, 0.0311, 0.3081], ["O", 0.7253, 0.4652, 0.8299], ["Hf", 0.8561, 0.1822, 0.3833], ["Ti", 0.9798, 0.9364, 0.4961], ["O", 0.7548, 0.2208, 0.5308], ["Hf", 0.5274, 0.1115, 0.9448], ["O", 0.9176, 0.5516, 0.6133], ["O", 0.4905, 0.2732, 0.5871], ["Hf", 0.3101, 0.0588, 0.1512], ["Ti", 0.6068, 0.2053, 0.4925], ["O", 0.9824, 0.813, 0.6191], ["O", 0.621, 0.2461, 0.8289], ["O", 0.7504, 0.5496, 0.2416], ["Hf", 0.0187, 0.9909, 0.1817], ["Hf", 0.1022, 0.161, 0.6096], ["O", 0.9588, 0.0995, 0.5134], ["O", 0.9754, 0.115, 0.0629], ["Hf", 0.3768, 0.6182, 0.8583], ["O", 0.7778, 0.2906, 0.2544], ["O", 0.1138, 0.8468, 0.8502], ["Hf", 0.6009, 0.8778, 0.1136], ["Hf", 0.6652, 0.9449, 0.4207], ["O", 0.9898, 0.2977, 0.3502], ["Hf", 0.027, 0.435, 0.4962], ["Hf", 0.1521, 0.3845, 0.7853], ["Hf", 0.2716, 0.8454, 0.391], ["O", 0.6986, 0.4487, 0.5987], ["O", 0.8991, 0.7215, 0.3932], ["O", 0.5527, 0.0529, 0.5293], ["O", 0.0998, 0.2083, 0.7737], ["Hf", 0.8485, 0.711, 0.5675], ["O", 0.7205, 0.7621, 0.0616], ["O", 0.3019, 0.9239, 0.7755], ["Hf", 0.1627, 0.27, 0.2829], ["O", 0.8709, 0.4626, 0.4058], ["O", 0.8519, 0.3743, 0.0477], ["O", 0.1657, 0.3155, 0.9585], ["O", 0.056, 0.3471, 0.1513], ["Hf", 0.9033, 0.4257, 0.2179], ["O", 0.3721, 0.015, 0.9875], ["O", 0.5409, 0.6976, 0.8416], ["O", 0.1162, 0.5315, 0.378], ["O", 0.1764, 0.9585, 0.0783], ["O", 0.4845, 0.4811, 0.7811], ["O", 0.6668, 0.1135, 0.3476], ["O", 0.2668, 0.4824, 0.8806], ["Ti", 0.7341, 0.3244, 0.9264], ["O", 0.9654, 0.5969, 0.1945], ["O", 0.2906, 0.1257, 0.5763], ["O", 0.1605, 0.7221, 0.5064], ["O", 0.5862, 0.3328, 0.3776], ["O", 0.3513, 0.4471, 0.4799], ["O", 0.1487, 0.4891, 0.6243]]}, "structure_after_r2scan": {"lattice_angstrom": [[11.747, 0.127, -0.261], [0.127, 10.993, -0.163], [-0.261, -0.163, 10.962]], "sites_fractional": [["O", 0.8056, 0.8843, 0.5344], ["Hf", 0.619, 0.5644, 0.7137], ["Hf", 0.359, 0.6631, 0.1737], ["O", 0.2951, 0.3166, 0.6912], ["Hf", 0.2903, 0.599, 0.5485], ["O", 0.9614, 0.2977, 0.5688], ["O", 0.8457, 0.2412, 0.8346], ["Hf", 0.6981, 0.4891, 0.378], ["O", 0.1098, 0.9601, 0.6014], ["O", 0.7296, 0.7113, 0.7178], ["Hf", 0.4132, 0.9847, 0.652], ["O", 0.3146, 0.8489, 0.5684], ["O", 0.6873, 0.6757, 0.4463], ["Hf", 0.8492, 0.3818, 0.6931], ["O", 0.5244, 0.8525, 0.4469], ["O", 0.3244, 0.7553, 0.9967], ["O", 0.3002, 0.4788, 0.2121], ["O", 0.2862, 0.6722, 0.7221], ["O", 0.4932, 0.3132, 0.172], ["Hf", 0.31, 0.3862, 0.0341], ["O", 0.6693, 0.2093, 0.0454], ["O", 0.2636, 0.2563, 0.1472], ["Hf", 0.4518, 0.3002, 0.7697], ["O", 0.5522, 0.8809, 0.7091], ["O", 0.3557, 0.2344, 0.359], ["O", 0.3399, 0.9705, 0.3116], ["O", 0.1606, 0.2879, 0.4746], ["Ti", 0.3212, 0.2639, 0.5195], ["O", 0.3637, 0.6855, 0.3804], ["O", 0.5971, 0.9471, 0.942], ["O", 0.4161, 0.5446, 0.0403], ["Hf", 0.8175, 0.7346, 0.1934], ["Ti", 0.2539, 0.9023, 0.9503], ["Ti", 0.636, 0.8189, 0.8244], ["O", 0.4147, 0.2775, 0.9471], ["O", 0.0859, 0.8922, 0.3677], ["O", 0.4445, 0.1056, 0.7858], ["O", 0.987, 0.4061, 0.8165], ["Ti", 0.5223, 0.6903, 0.4392], ["O", 0.4892, 0.6244, 0.5839], ["Hf", 0.6299, 0.2177, 0.2199], ["O", 0.5552, 0.0588, 0.1616], ["O", 0.2094, 0.741, 0.2247], ["O", 0.5319, 0.5486, 0.3247], ["O", 0.1338, 0.1277, 0.2635], ["O", 0.9575, 0.837, 0.174], ["Hf", 0.9945, 0.2797, 0.9663], ["Hf", 0.4285, 0.3994, 0.3174], ["O", 0.707, 0.8706, 0.2711], ["O", 0.4894, 0.7707, 0.1846], ["Hf", 0.0617, 0.6957, 0.2964], ["Hf", 0.1704, 0.8199, 0.6986], ["O", 0.8898, 0.0879, 0.2672], ["O", 0.7234, 0.4462, 0.8147], ["Hf", 0.8646, 0.1982, 0.4064], ["Ti", 0.976, 0.8946, 0.5017], ["O", 0.755, 0.2475, 0.5764], ["Hf", 0.519, 0.1164, 0.9617], ["O", 0.926, 0.5363, 0.6315], ["O", 0.4841, 0.2754, 0.5893], ["Hf", 0.2912, 0.0779, 0.1798], ["Ti", 0.6143, 0.2099, 0.5203], ["O", 0.9885, 0.7804, 0.625], ["O", 0.6078, 0.2375, 0.8336], ["O", 0.7497, 0.563, 0.2202], ["Hf", 0.0148, 0.0129, 0.1727], ["Hf", 0.1018, 0.1436, 0.5831], ["O", 0.9511, 0.0698, 0.5049], ["O", 0.9847, 0.1151, 0.0297], ["Hf", 0.3841, 0.6197, 0.8746], ["O", 0.7674, 0.3285, 0.2835], ["O", 0.1277, 0.8423, 0.8688], ["Hf", 0.5971, 0.8806, 0.1224], ["Hf", 0.6688, 0.9392, 0.4418], ["O", 0.9793, 0.3148, 0.3395], ["Hf", 0.0258, 0.4495, 0.4946], ["Hf", 0.1533, 0.3861, 0.7749], ["Hf", 0.2582, 0.849, 0.3936], ["O", 0.7113, 0.4879, 0.5791], ["O", 0.9188, 0.7453, 0.3979], ["O", 0.5664, 0.0559, 0.5526], ["O", 0.1019, 0.2042, 0.7444], ["Hf", 0.839, 0.6813, 0.5594], ["O", 0.7216, 0.7761, 0.0481], ["O", 0.3031, 0.9237, 0.7866], ["Hf", 0.1487, 0.3148, 0.2746], ["O", 0.8719, 0.5117, 0.4116], ["O", 0.8454, 0.3673, 0.0416], ["O", 0.1638, 0.3156, 0.9463], ["O", 0.0464, 0.3648, 0.132], ["Hf", 0.8997, 0.4386, 0.2096], ["O", 0.3713, 0.03, 0.0193], ["O", 0.5477, 0.6914, 0.8524], ["O", 0.0975, 0.5056, 0.3398], ["O", 0.1788, 0.9665, 0.0903], ["O", 0.4808, 0.4815, 0.7826], ["O", 0.6916, 0.117, 0.3812], ["O", 0.2622, 0.4931, 0.8809], ["Ti", 0.7336, 0.3058, 0.9199], ["O", 0.9543, 0.6079, 0.1753], ["O", 0.2887, 0.1059, 0.5657], ["O", 0.162, 0.6991, 0.4746], ["O", 0.5868, 0.3283, 0.3925], ["O", 0.3437, 0.4402, 0.4753], ["O", 0.1559, 0.4981, 0.6167]]}, "run_times": ["r²SCAN and HSE06 on the channel's crystal in our DFT code (4 atoms): 11 s on 16 vCPUs (Intel Xeon).", "melt, quench and vibrations of the glass with PET-MAD, 6 runs (105 atoms): 1,038 to 2,885 s each on 4 vCPUs (AMD EPYC, Intel Xeon).", "r²SCAN relaxation of the glass in our DFT code, 6 runs (105 atoms): 262 to 854 s each on 16 vCPUs (AMD EPYC, Intel Xeon).", "levels of the glass in our DFT code, once with HSE06 and twice with dielectric-dependent PBE0, 6 runs (105 atoms): 416 to 771 s each on 16 vCPUs (AMD EPYC, Intel Xeon).", "melt and quench of the insulator on the channel with PET-MAD, 10 runs (282 atoms): 707 to 2,225 s each on 16 vCPUs (AMD EPYC, Intel Xeon).", "r²SCAN relaxation of the stack in our DFT code, 10 runs (372 atoms): 356 to 1,303 s each on 16 vCPUs (AMD EPYC, Intel Xeon)."]}